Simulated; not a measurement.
{"formula": "RhIr3Si4", "space_group": "Pm", "property": "electric field gradients and quadrupole couplings", "method": {"name": "r²SCAN", "program": "dft", "known_error": "These runs use the DFT code's usual PAW data, as the ground state did."}, "notes": ["The gradients are for atoms at rest. Vzz is the tensor's principal value of largest size. A coupling is the size of eQVzz/h, for the isotope's tabulated quadrupole moment Q (Stone, IAEA, INDC(NDS)-0833, 2021). A site's number counts its element's sites in the structure's order.", "Spin–orbit coupling is left out, which can move the gradients at and beside Ir. In our tests it moved some heavy elements' by next to nothing, and Bi's in Bi₂Se₃ by over half.", "The gradients are those of the magnetic state, whose order, uneven filling of the orbitals or slight distortion can give a site a gradient or an asymmetry that the structure's symmetry forbids. Where it makes a site's atoms differ, the largest is given. An NQR line leaves out the hyperfine field of that order, which would split it."], "caution": "Some of these results are doubtful; see the notes after them.", "structure": {"cell": {"a": 5.558, "b": 3.175, "c": 6.333, "beta": 89.92}, "sites": [["Rh", "1a", 0, 0, 0], ["Ir", "1a", 0.5006, 0, 0.0891], ["Ir", "1b", -0.0013, 0.5, 0.591], ["Ir", "1b", 0.499, 0.5, 0.4991], ["Si", "1a", 0.1818, 0, 0.3529], ["Si", "1a", 0.6827, 0, 0.7359], ["Si", "1b", 0.3158, 0.5, 0.8549], ["Si", "1b", 0.8178, 0.5, 0.2323]], "relaxed_in": "r²SCAN", "starting_structure": "a guess, made by putting other elements into another crystal's structure, and relaxing or resizing it with learned potentials"}, "values": {"sites": {"Rh": {"Vzz_1e21_V_per_m2": 5.04, "asymmetry": 0.63}, "Ir1": {"Vzz_1e21_V_per_m2": 25.7, "asymmetry": 0.23, "Vzz_axis": "along b", "isotope": "191Ir", "quadrupole_coupling_size_MHz": 506, "highest_NQR_line_MHz": 255}, "Ir2": {"Vzz_1e21_V_per_m2": 25.7, "asymmetry": 0.38, "Vzz_axis": "along b", "isotope": "191Ir", "quadrupole_coupling_size_MHz": 508, "highest_NQR_line_MHz": 260}, "Ir3": {"Vzz_1e21_V_per_m2": 24.4, "asymmetry": 0.34, "Vzz_axis": "along b", "isotope": "191Ir", "quadrupole_coupling_size_MHz": 481, "highest_NQR_line_MHz": 245}, "Si1": {"Vzz_1e21_V_per_m2": -3.86, "asymmetry": 0.32}, "Si2": {"Vzz_1e21_V_per_m2": -3.36, "asymmetry": 0.43}, "Si3": {"Vzz_1e21_V_per_m2": -3.8, "asymmetry": 0.29}, "Si4": {"Vzz_1e21_V_per_m2": -3.32, "asymmetry": 0.31}}}, "ground_state": {"method": "r²SCAN", "program": "dft", "energy_above_hull_meV_per_atom": 0, "magnetic_order": "ferrimagnetic", "kind_of_order_is_decided_in_this_method": false}, "notes_on_the_results": {"notes": ["By Löwdin's projections in the DFT code, Ir1's d orbitals hold 8.10 electrons, and dxy + dx²−y² − (dxz + dyz)/2 − dz² is −0.04, with z along the axis of Vzz; Ir2's d orbitals hold 8.09 electrons, and dxy + dx²−y² − (dxz + dyz)/2 − dz² is −0.04, with z along the axis of Vzz; Ir3's d orbitals hold 8.10 electrons, and dxy + dx²−y² − (dxz + dyz)/2 − dz² is −0.04, with z along the axis of Vzz. These counts move charge from anions to cations, so they compare only between sites with like neighbours, and to about 0.03 electron. A positive imbalance makes Vzz more positive, but uneven p orbitals, which aren't counted, often outweigh it.", "The gradient at Ir1, Ir2 and Ir3 is less sure than the known error says.", "At Rh, Si1, Si2, Si3 and Si4, a coarser mesh of k-points may change the gradient by up to a quarter, or by 0.04 × 10²¹ V/m² where it is small.", "The remaining notes are on the crystal's structure and ground state.", "DFT often gives a metal weak moments that the real one lacks, so this one's may not be real."]}, "run_times": {"this_property": ["r²SCAN single point with electric field gradients (8 atoms, 3,528 k-points, spin-polarised): 4.5 min on 16 vCPUs (Intel Xeon).", "r²SCAN single point with electric field gradients on a coarser k-mesh as a check (8 atoms, 1,568 k-points, spin-polarised): 2.5 min on 16 vCPUs (Intel Xeon).", "r²SCAN single point (8 atoms, 792 k-points, spin-polarised): 41 s on 16 vCPUs (AMD EPYC).", "Together these used 2.1 vCPU-hours."]}}